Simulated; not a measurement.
{"formula": "Ag5SiO4", "space_group": "Pnnm", "property": "refractive index and optical absorption", "method": {"name": "r²SCAN by independent particles, moved to HSE06's gap, without excitons, local fields, phonons or spin–orbit coupling", "program": "dft", "known_error": "In our tests on 54 crystals with direct gaps over 1.2 eV, it missed the refractive index measured below the gap by 3% on average, while Abbe numbers were about a quarter too high, and absorption near the edge was often only half the measured."}, "notes": ["The onsets share the error of HSE06's gap. In our tests on 80 compounds of Cu or Ag, HSE06 missed the measured gap by 0.35 eV on average, and was usually too narrow.", "Coordinates of k are in the reciprocal axes of the conventional cell.", "The remaining notes are on the crystal's structure and ground state.", "r²SCAN puts Cu's and Ag's filled d levels too high, so such a compound's gap is typically 0.8 to 1.5 eV too narrow, and can close."], "caution": "Some of these results are doubtful; see the notes after them.", "values": {"refractive_index_at_long_wavelengths": 2.48, "electronic_permittivity": 6.16, "refractive_index_at_589_nm": 3.04, "refractive_index_at_589_nm_by_polarisation": {"along a": 3.41, "along b": 2.85, "along c": 2.83}, "birefringence_at_long_wavelengths": 0.082, "birefringence_at_589_nm": 0.585, "abbe_number": null, "onset_of_direct_absorption_at_1_per_μm_eV": 2.07, "onset_above_band_gap_eV": 0.54, "onset_of_direct_absorption_at_10_per_μm_eV": 2.4, "direct_absorption_at_589_nm_per_μm": 2.1, "efficiency_of_an_ideal_solar_cell_0.5_μm_thick_by_direct_absorption_percent": 16.9}, "structure": {"cell": {"a": 8.962, "b": 10.036, "c": 6.3}, "sites": [["Ag", "4g", 0.2068, 0.09, 0], ["Ag", "8h", 0.0658, 0.879, 0.2207], ["Ag", "8h", 0.1085, 0.3788, 0.264], ["Si", "4g", 0.2383, 0.6193, 0], ["O", "4g", 0.2638, 0.4562, 0], ["O", "4g", 0.3995, 0.6983, 0], ["O", "8h", 0.1465, 0.6581, 0.2168]], "relaxed_in": "r²SCAN", "starting_structure": "a calculated one from the Materials Project"}, "ground_state": {"method": "r²SCAN", "program": "dft", "energy_above_hull_meV_per_atom": 8, "magnetic_order": "none"}, "notes_on_the_results": {"notes": ["Every transition is moved up by 0.82 eV, which makes the least direct gap 1.79 eV, as in HSE06. The band gap in HSE06 is 1.53 eV, and without phonons nothing is absorbed between the two.", "The transition across r²SCAN's least direct gap, at the zone-boundary point k = (0.5, 0.5, 0), is weak: its Kane energy 2|p|²/m is 0.02 eV, as a mean over polarisations (0.00 along a, 0.00 along b and 0.07 along c). Several states lie at each end, and the Kane energy is summed over those at one end. The first transition at that point whose mean Kane energy is 1 eV or more lies 0.82 eV higher.", "Some polarisation reaches 1 per μm at 1.85 eV, and at 2.21 eV all of them do, a spread of 0.35 eV. By axis, it is first reached at 2.06 eV along a, 2.21 eV along b and 1.85 eV along c. In between, the strongest absorption falls back to 1.0 per μm, at 2.06 eV.", "Up to 9 eV, the mean ε₂, smoothed by 0.1 eV, has peaks of 6.3 at 2.6 eV and 4.6 at 3.8 eV.", "Light of 589 nm lies above the direct gap, so the index there is the real part of a complex one, which we haven't tested and which can change fast with the wavelength. The mean index rises by 0.5057 from 656 to 486 nm, for an Abbe number of 4.0, which doesn't count, since the crystal absorbs at or near those wavelengths.", "Sunlight (AM1.5G) offers 27.9 mA/cm² above the band gap of 1.53 eV, of which a film 500 nm thick on a mirror, with no reflection at its front, absorbs 15.1 by direct transitions. With only the radiative loss of a perfect absorber with that gap, a film's efficiency would be 16.9%."]}, "run_times": {"this_property": ["HSE06 single point with band energies, 2 runs (40 atoms, 36 k-points): 81 s (bands at 1 k-point) and 98 s (bands at 7 k-points) on 32 vCPUs (AMD EPYC).", "r²SCAN single point with independent-particle optics, 2 runs (40 atoms, 60 k-points): 35 s (1 k-point for the optics, 51 empty bands) and 32 min (121 empty bands, k·p interpolation between the k-points) on 16 vCPUs (AMD EPYC).", "Together these used 10 vCPU-hours."]}}